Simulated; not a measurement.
{"property": "adsorption energy", "adsorbate": "S", "adsorbate_name": "sulfur atom", "adsorbate_formula": "S", "surface": "bare NiSi(010), in the setting Pnma, whose b is the shortest axis", "series": ["Adsorption of single atoms on bare NiSi(010), in the setting Pnma, whose b is the shortest axis, changing the element", "Adsorption of S on bare silicides and aluminides, changing the compound"], "definition": "The energy of the slab with one adsorbate, less those of the relaxed clean slab and the free adsorbate, so that a negative one means binding. It has no zero-point, thermal or spin–orbit term.", "method": "Plane-wave PAW DFT, with a dipole correction and Gaussian smearing of 0.2 eV, extrapolated to none. r²SCAN+rVV10 relaxed the slabs at a cutoff of 570 eV with a shifted 2×2 mesh, and their energies are single points with a shifted 3×3 mesh. rev-vdW-DF2, vdW-DF2 and RPBE each relaxed the lowest structure and its references again, with no search of its own (so a looser form may be lower in it) and with the slab scaled to its own lattice, at 510 eV (570 for vdW-DF2). The free adsorbate is in a box, at Γ with 0.01 eV of smearing. The DFT code's cutoffs are the middle of a smooth edge, and its single points have its search for lower electronic states. The slab's runs have no spin, and that with the adsorbate was tested for a magnetic state.", "slab": "The slab was cut from the bulk crystal, with 5 atomic layers. The lowest 2 are held at the bulk's places. Its cell has 40 Ni and 40 Si, and one adsorbate on one side, which is 0.89 per nm².", "search": "The learned potential PET-MAD with D3 and another learned potential proposed poses from 128 starts and 8 further moves. DFT took a few steps in 10 trials, and went on to relax 2. The search didn't look for reactions with the surface or for sites beneath it, which may lie lower. Starts were put in contact, so a barrier may lie between the gas and a structure here.", "known_errors": "This sort of face wasn't checked against measurements. On others r²SCAN+rVV10 mostly bound small adsorbates too strongly, with mean errors of 23% for atoms, radicals and CO on bare metals, 31% for other molecules there and 41% on bare conducting compounds. Against the RPA on its own structures, on Cu, Ru, Mo and TiN, r²SCAN+rVV10 bound molecules more strongly by 0.42 eV on average (44%, in 38 cases), and atoms and radicals by 0.45 eV (12%, in 17). rev-vdW-DF2 did so by 21% and 13%. In 70 random cases, two searches that were at least as thorough as this one differed by over 0.05 eV in five (by up to 1.2 eV, or about 50%), and in a sixth only one of them found a minimum with the molecule whole. So a lower structure is missed in a few per cent or more. In 25 cases, 1.3 to 2 times the area moved the energy by 0.02 eV on average (1%), and 0.19 at most. On ten metallic faces two more held layers moved CO's and O's energies by 0.06 eV on average (2%), and by 0.13 at most.", "notes": ["This five-layer slab takes a (1×2) distortion of up to 0.5 Å, which is calculated and not a measured one, and an adsorbate can change it.", "The energies here count from a higher, metastable form."], "adsorption_energy_eV": {"r²SCAN+rVV10": -5.24, "rev-vdW-DF2": -5.17, "vdW-DF2": -4.34, "RPBE": -4.43}, "in_r²SCAN+rVV10": {"geometry": {"about": "A bond here is a distance within 0.4 Å of the sum of two covalent radii, or 0.3 Å with H.", "binding": "It is bonded to 1 Ni and 2 Si of the surface, in a hollow with an atom of the next layer beneath it. Within the slab 4 Ni–Si bonds opened.", "bonds_to_the_surface": {"adsorbate S to surface Si": {"ang": [2.21, 2.24], "bond_index_ICOBI": [0.82, 0.78]}, "adsorbate S to surface Ni": {"ang": [2.35], "bond_index_ICOBI": [0.28]}}, "height_of_its_lowest_S_over_the_outermost_Ni_and_Si_ang": 1.44, "largest_move_in_the_slab_but_for_H_ang": {"Si": 0.49}, "shortest_distance_to_its_periodic_images_ang": 10.18}, "parts_of_the_energy_eV": {"straining_the_slab": 0.2, "joining_the_two_in_those_shapes": -5.44}, "rVV10's_term_within_the_whole_eV": -0.19, "bader_charges_e": {"net_on_the_adsorbate's_atoms": -1.16, "at_its_closest_bonds_before_and_after": {"surface Ni": [-0.53, -0.32], "surface Si": [0.27, 0.9]}}, "work_function_clean_and_covered_eV": [4.81, 4.96], "d_band_centre_of_the_clean_site_from_the_fermi_level_eV": {"Ni": -1.97}, "moments_muB": {"free_adsorbate": 2.0, "clean_slab": 0.0, "slab_with_the_adsorbate": 0.0, "of_which_on_the_adsorbate_by_hirshfeld": 0.0}, "vibrations": {"about": "Harmonic and unscaled. The slab is fixed but for atoms bonded to the adsorbate (unless 6.5 or more times as heavy as their partner), so some modes are partly the slab's. The zero-point change is with all of it fixed. The adsorbed list has only modes with over 12% of their kinetic energy on the adsorbate. Modes against the surface are rough, and those under 100 cm⁻¹ aren't listed.", "adsorbed_per_cm": [469], "change_of_zero_point_energy_on_adsorption_eV": 0.05}, "other_relaxed_structures": [{"binding": "It is bonded to 2 Ni and 1 Si of the surface, in a hollow with no atom of the next layer beneath it. Within the slab 4 Ni–Si bonds opened.", "closest_bonds": ["adsorbate S to surface Ni, 2.21 Å", "adsorbate S to surface Ni, 2.21 Å"], "energy_from_the_same_zero_eV": -4.99}], "structure": {"about": "In Å, from the slab's nearest atom, with z along the outward normal.", "cell_ang": [[10.179, 0.0, 0.0], [0.0, 11.095, 0.0], [0.0, 0.0, 24.0]], "adsorbate": ["S -1.66 -0.47 1.38"], "nearest_atoms_of_the_slab": ["Si 0.00 0.00 0.00", "Si -2.57 -1.97 -0.01", "Ni -1.79 1.40 -0.03", "Ni -1.65 -0.64 -1.76", "Si -3.33 0.88 -1.64", "Si -5.15 -0.01 0.01", "Ni 0.79 2.10 -0.14", "Si -0.77 -2.79 -1.61", "Ni -1.77 -4.11 -0.16", "Ni -4.18 -1.30 -1.60", "Si -0.03 -5.51 -0.04", "Ni -4.34 2.11 -0.08", "Si -5.12 -5.57 0.01", "Ni 3.34 -4.12 -0.11", "Si 2.51 3.56 -0.01"]}}, "as_the_other_functionals_relaxed_it": {"rev-vdW-DF2": {"lattice_longer_by_percent": 0.9, "binding": "It is bonded to 1 Ni and 2 Si of the surface, in a hollow with an atom of the next layer beneath it.", "bond_from_its_S_to_Ni_ang": 2.36, "clean_slab's_largest_move_from_r²SCAN+rVV10's_scaled_one_ang": 0.5}, "vdW-DF2": {"lattice_longer_by_percent": 4.0, "binding": "It is bonded to 1 Ni and 2 Si of the surface, in a hollow with no atom of the next layer beneath it.", "bond_from_its_S_to_Si_ang": 2.26, "clean_slab's_largest_move_from_r²SCAN+rVV10's_scaled_one_ang": 0.5}, "RPBE": {"lattice_longer_by_percent": 1.8, "bond_from_its_S_to_Si_ang": 2.25}}, "orbital_levels_from_the_vacuum_eV": {"about": "An empty level within 1.2 eV of the vacuum is left out.", "r²SCAN+rVV10": {"free_adsorbate": {"highest_filled": -6.37, "lowest_empty": -5.07}}}, "runs_below": "They are those on the slab with its adsorbate, and any that ran out of memory. The references' had like inputs, and are left out with their warnings. The first steps were stopped after six on purpose, which the DFT code can call a failure.", "run_times": ["relaxations with a learned potential, and not DFT (81 atoms): 8 s on one shared H100.", "search for poses with the learned potential PET-MAD-S 1.6.0 and D3 (81 atoms): 536 s on 16 vCPUs (AMD EPYC).", "r²SCAN+rVV10 first steps from several poses in the DFT code, 3 runs (81 atoms): 769 to 1,242 s each on 8 vCPUs (Intel Xeon).", "r²SCAN+rVV10 relaxation (81 atoms): 117 s on 8 vCPUs (Intel Xeon).", "r²SCAN+rVV10 forces at displaced structures, for vibrations, in the DFT code (81 atoms): 1,096 s on 8 vCPUs (AMD EPYC).", "r²SCAN+rVV10 single point (81 atoms): 1,648 s on 16 vCPUs (AMD EPYC).", "r²SCAN+rVV10 single point (81 atoms): 280 s on 8 vCPUs (AMD EPYC).", "rev-vdW-DF2 relaxation (81 atoms): 238 s on 8 vCPUs (Intel Xeon).", "rev-vdW-DF2 single point (81 atoms): 121 s on 8 vCPUs (Intel Xeon).", "vdW-DF2 relaxation (81 atoms): 142 s on 8 vCPUs (AMD EPYC).", "vdW-DF2 single point (81 atoms): 74 s on 8 vCPUs (AMD EPYC).", "RPBE relaxation (81 atoms): 61 s on 8 vCPUs (AMD EPYC).", "RPBE single point (81 atoms): 92 s on 8 vCPUs (AMD EPYC)."]}